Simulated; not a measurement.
{"formula": "YMgGa4", "space_group": "Immm", "property": "plasma frequency and Fermi velocity", "method": {"name": "r²SCAN", "program": "The DFT code and BoltzTraP2 26.3.1", "known_error": "In our tests on 28 metals, its plasma frequencies missed the measured ones by 13% in the median and were mostly too high, most of all in the magnets Fe and FeSn, at 1.7 and 2.6 times the measured."}, "notes": ["BoltzTraP2 interpolated the bands from 766 irreducible k-points. The sums over the Fermi surface are at 300 K, without spin–orbit coupling. The plasma frequency is Drude's, unscreened. All electrons are taken to have one mean free path λ, which isn't calculated. Correlations that make electrons heavier are left out."], "caution": "The crystal's structure or ground state is in some doubt; see the notes after the results.", "structure": {"cell": {"a": 4.296, "b": 6.704, "c": 7.954}, "sites": [["Y", "2a", 0, 0, 0], ["Mg", "2d", 0.5, 0, 0.5], ["Ga", "8l", 0, 0.2074, 0.336]], "relaxed_in": "r²SCAN", "starting_structure": "a calculated one from the Alexandria database"}, "values": {"plasma_frequency_eV": 4.94, "rms_fermi_velocity_1e5_m_per_s": 7.77, "resistivity_times_mean_free_path_1e-16_ohm_m2": 16.4, "lowest_plasma_frequency_eV": 3.82, "highest_plasma_frequency_eV": 5.67, "resistivity_times_mean_free_path_along_best_axis_1e-16_ohm_m2": 12.8, "resistivity_times_mean_free_path_along_worst_axis_1e-16_ohm_m2": 24.6}, "ground_state": {"method": "r²SCAN", "program": "dft", "energy_above_hull_meV_per_atom": 28, "magnetic_order": "none"}, "notes_on_the_results": {"notes": ["The plasma frequency is 5.67 eV along a, 5.15 along c and 3.82 along b, with a root mean square of 4.94. On their own k-mesh, these sums have 0.30 states per eV and atom at the Fermi level.", "The resistivity times λ is 12.8 × 10⁻¹⁶ Ω m² along a, 15.5 along c and 24.6 along b, with a harmonic mean of 16.4.", "The remaining notes are on the crystal's structure and ground state.", "Another structure of this formula, one from OQMD in space group P-6m2, lies 5 meV per atom below the crystal."]}, "run_times": {"this_property": ["r²SCAN single point with band energies (6 atoms, 500 k-points, bands at 112 k-points): 19 s on 4 vCPUs (Intel Xeon).", "r²SCAN single point with band energies, 4 runs (6 atoms, 500 k-points): from 6 s (bands at 320 k-points) to 10 s (bands at 766 k-points) on 16 vCPUs, summing to 34 s.", "BoltzTraP2, band interpolation and Boltzmann transport, 3 runs (6 atoms, 4 bands): from 7 s (112 irreducible k-points) to 11 s (766 irreducible k-points) on 4 vCPUs (AMD EPYC), summing to 26 s.", "Together these used 12 vCPU-minutes."]}}